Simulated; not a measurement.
{"formula": "La3Ga5NbO14", "space_group": "C2", "property": "orbital make-up of the electronic states", "method": {"name": "r²SCAN, with Löwdin's projections of the states", "program": "our DFT code", "known_error": "In our tests on 61 crystals, our DFT code and VASP agreed within 0.05 eV on a centre and 1 point on a share nine times in ten, but another choice of orbitals often changes a share by 10 to 60% of itself, and typically moves a centre by 0.1 eV, or by 0.3 for an early metal's d and 0.7 for a metal's p."}, "notes": ["Our DFT code projects the states on free atoms' orbitals, made orthogonal by Löwdin's method, and our own script averages over energy, so counts and shares are approximate.", "A shell's centre is the mean energy of the middle 80% of its filled states, over all its element's atoms, and its marks are the means around their 10% and 90% points. Its count includes its share of the bonds, so a formally empty shell has one too.", "What a shell has below the lowest energy that is counted, as in the 2s bands of N, O and F, is left out, so its count can be short.", "Energies are from the valence-band top, and states are counted down to −12 eV, or −17 for Ga 4s. A shell may have gaps between its marks, so its centre is a mean and needn't be a level. Weight in a distant band can pull a mark far out, and the centre too.", "The shares of the highest filled and the lowest empty state are means over any states that are degenerate with them. Those within 0.3 eV can differ, since a flatter band nearby can outweigh that state.", "The rest of the states lies in shells that aren't named, such as most elements' outer s, or in no orbital, as between the atoms. At the lowest empty state it is so large that the named shells are a poor description. Most metals' empty p shells aren't projected on, so their neighbours' counts and shares take in part of that weight.", "The d shell of La is wide enough to take in part of the neighbours' states, so its weight in the filled states can be too high.", "The f shell of La is empty in the free atom, so its count is mixed in from other states, and its weight in the filled states depends much on the projection.", "r²SCAN puts the empty f levels of La too low, so their share of the lowest empty states can be too high.", "The remaining notes are on the crystal's structure and ground state.", "r²SCAN can choose the wrong magnetic order, or give one to a crystal that really has none."], "caution": "The crystal's structure or ground state is in some doubt; see the notes after the results.", "values": {"filled_shells": {"La 5d": {"electrons_per_atom": 1.1, "centre_eV": -5.59, "lower_mark_eV": -7.6, "upper_mark_eV": -4.2}, "La 4f": {"electrons_per_atom": 0.2, "centre_eV": -4.76, "lower_mark_eV": -7.0, "upper_mark_eV": -3.7}, "Ga 4s": {"electrons_per_atom": 0.5, "centre_eV": -8.42, "lower_mark_eV": -9.5, "upper_mark_eV": -6.4}, "Ga 4p": {"electrons_per_atom": 0.7, "centre_eV": -6.34, "lower_mark_eV": -7.6, "upper_mark_eV": -4.9}, "Nb 4d": {"electrons_per_atom": 2.7, "centre_eV": -4.97, "lower_mark_eV": -7.8, "upper_mark_eV": 0.0}, "O 2p": {"electrons_per_atom": 4.9, "centre_eV": -5.2, "lower_mark_eV": -7.6, "upper_mark_eV": -3.9}}, "shares_within_0.3_eV_of_the_valence_band_top_percent": {"Nb 4d": 69, "O 2p": 14, "Ga 4s": 6, "Ga 4p": 3, "La 5d": 2, "La 4f": 2, "the rest": 4}, "shares_within_0.3_eV_of_the_conduction_band_bottom_percent": {"Nb 4d": 64, "O 2p": 14, "Ga 4s": 7, "La 4f": 4, "La 5d": 3, "Ga 4p": 2, "the rest": 7}, "shares_of_the_highest_filled_state_percent": {"Nb 4d": 73, "O 2p": 15, "Ga 4s": 4, "Ga 4p": 2, "La 4f": 2, "La 5d": 1, "the rest": 4}, "shares_of_the_lowest_empty_state_percent": {"Nb 4d": 25, "Ga 4s": 21, "O 2p": 6, "La 4f": 3, "La 5d": 2, "Ga 4p": 2, "the rest": 42}, "other_spins_edge_below_the_valence_band_top_eV": 3.55, "other_spins_edge_above_the_conduction_band_bottom_eV": 0.13, "top_and_bottom_have_opposite_spins": true}, "structure": {"cell": {"a": 14.369, "b": 8.181, "c": 5.2, "beta": 90.91}, "sites": [["La", "2a", 0, 0, 0], ["La", "4c", 0.2134, 0.3644, 0.9863], ["Ga", "2b", 0, 0.3339, 0.5], ["Ga", "4c", 0.1237, 0.6884, 0.5052], ["Ga", "4c", 0.1636, 0.0756, 0.4686], ["Nb", "2a", 0, 0.5877, 0], ["O", "4c", 0.0434, 0.7634, 0.7536], ["O", "4c", 0.0704, 0.1931, 0.3007], ["O", "4c", 0.0766, 0.4423, 0.7298], ["O", "4c", 0.1128, 0.5493, 0.2205], ["O", "4c", 0.1544, 0.8751, 0.3071], ["O", "4c", 0.1662, 0.0811, 0.8163], ["O", "4c", 0.2332, 0.6593, 0.6954]], "relaxed_in": "r²SCAN", "starting_structure": "a calculated one from the Materials Project"}, "ground_state": {"method": "r²SCAN", "program": "our DFT code", "energy_above_hull_meV_per_atom": 44, "magnetic_order": "ferromagnetic", "kind_of_order_is_decided_in_this_method": false}, "notes_on_the_results": {"notes": ["The remaining notes are on the crystal's structure and ground state.", "The crystal's relaxation began in space group P321 with 23 atoms in the primitive cell, and didn't keep that symmetry.", "The magnetic order is undecided, since the lowest states are too close to rank with confidence.", "The gap depends on the order: in r²SCAN and on the same k-points, another state, with opposed spins and no net moment, has a gap that is 0.08 eV wider.", "Without a U, the gap in r²SCAN of a compound with moments on an open d shell can be several times too narrow."]}, "run_times": {"this_property": ["Our DFT code, r²SCAN single point with density of states (46 atoms, 72 k-points, 308-point k-mesh for the density of states, spin-polarised): 18 min on 16 vCPUs (AMD EPYC)."]}}